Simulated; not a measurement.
{"material": "amorphous SiO₂/largely crystalline HfO₂ with an oxide layer of Ho", "family": "dipole layers between amorphous silica and largely crystalline hafnia", "design": {"dopant": "Ho", "codopant": null, "share": 50}, "added_cations_1e14_per_cm2": {"Ho": 7.26}, "method": "Learned potentials made this structure. NEP89 quenched the two films, and PET-MAD relaxed them, and then, with every mass set to 25 u, melted the middle of the stack at 5000 K, held it at 3200 K for 4.5 ps, cooled it to 1400 K in 9 ps and then to 100 K, and relaxed it. r²SCAN in our DFT code at 500 eV (PAW, Γ point, dipole correction) then relaxed it for up to 12 steps, towards 0.12 eV/Å. Atoms tagged 0 stayed where the potentials put them, and those tagged 2 moved as one body. The undoped stacks' and crystalline oxides' values were calculated beforehand in our DFT code, with the same PAW files. A threshold shift is the vacuum step of a blank, which is the same stack with a layer of HfO₂, less this stack's. The learned potential is poor for open 4f shells, so it melted Y in place of Ho, and only the DFT relaxation tells the two apart. There Ho is trivalent, with its 4f electrons held in the core, so their levels are left out of the gap.", "check_against_measurements": "This method missed its check: for six elements, differences between mean shifts were 0.32 V off, where 0.25 was allowed and predicting no change gives 0.44. That supports a large change's direction, and not its size. The other quantities are unchecked. No measured shift was compared for Ho.", "limits": "There is no silicon channel, gate metal or fixed charge, and the layer was put at the interface by hand. The potentials have no explicit long-range electrostatics. PET-MAD's energies favour large dipoles more than r²SCAN's do, so it probably exaggerates differences between layers. The slab's free faces can set its gap. The melt's height is fixed by an assumed volume for each oxide, which the added thickness mostly repeats.", "note": "This is one small glass. Its step scatters from glass to glass by 0.6 to 1.2 V, depending on the layer, so only the mean of many is a prediction. A state's shares are as our DFT code divides it among the atoms, and another division would give other shares.", "caution": "Some of these results are doubtful; see the notes after them.", "zero_of_the_shifts": "The blank only adds HfO₂ to HfO₂, which should shift nothing, yet its vacuum step lies 0.26 ± 0.05 V from that of the stack with no layer, for an unknown cause. So the zero of these shifts is unsure by about that much, and those from the blank were mostly more negative than the measured ones.", "threshold_shift_of_all_cells_V": {"mean": -0.288, "standard_error": 0.065, "cells": 128, "mean_from_the_stack_with_no_layer": -0.023}, "r2SCAN": {"vacuum_step_hafnia_less_silica_eV": -1.954, "slab_gap_eV": 3.617, "highest_filled_state_shares": {"O": 0.94, "Si": 0.03, "Hf": 0.0, "Ho": 0.03}, "lowest_empty_state_shares": {"O": 0.39, "Si": 0.0, "Hf": 0.6, "Ho": 0.0}, "threshold_shift_V": 0.277, "largest_force_left_eV_per_angstrom": 0.063, "dopants": {"Ho": {"effective_coordination_number": 5.36, "oxygen_bond_angstrom": 2.25, "share_of_its_oxygens_on_Si": 0.53, "share_of_its_oxygens_on_Hf": 0.61}}, "Si_O_Si_bridges": 38, "oxygens_on_one_Si": 20, "O_O_bonds": 0}, "structure_from_the_learned_potentials": {"cell_angstrom": [10.5, 10.5, 29.0], "elements": "O O O O Si O O Si Si Si O O Si O O O O Si Si O O O O O Si Si O Si O O O O O Si Si Si O Si Si Si Si O O O O O O Si O O O O O O O O O O Si Si Si O O Si O O Si O O O Si O O O Hf O O Hf O O O Hf O O Hf O Hf Hf O O O O Hf Hf Hf O O O Hf Hf O O O O O O O Hf Hf Hf Hf O O Hf Hf O O O O Hf O O Hf Hf O Hf O Hf O O O Hf O O O O O O Hf O O O O O Ho O Ho Ho O Ho O Ho O O O O O O Ho O Ho O O Ho", "tags": "01001011111001110110111010011010100000000111001001101010000100000110111021211212122221222112111221122222221111111222111112112112121212122222121111111111111111111111", "positions_angstrom": [[6.782, 2.084, 7.38], [9.537, 8.265, 10.614], [2.41, 1.189, 8.177], [6.141, 0.869, 5.14], [7.198, 4.455, 15.739], [6.708, 7.78, 6.409], [4.343, 7.683, 11.577], [9.307, 2.255, 11.174], [9.976, 4.909, 9.639], [5.593, 6.852, 10.97], [2.314, 3.871, 12.504], [4.824, 8.987, 5.261], [7.979, 6.825, 6.827], [5.407, 3.014, 11.42], [4.932, 5.817, 9.91], [0.625, 5.325, 10.668], [10.348, 5.186, 8.062], [2.948, 1.987, 9.472], [8.373, 7.458, 9.765], [9.706, 1.882, 7.783], [1.619, 2.215, 10.389], [6.308, 6.086, 12.207], [8.725, 5.896, 10.155], [5.014, 4.557, 7.577], [5.266, 1.477, 11.043], [10.426, 5.354, 6.447], [1.465, 5.712, 5.995], [0.934, 8.068, 16.554], [1.884, 9.288, 9.369], [2.702, 5.34, 8.272], [9.415, 3.43, 10.059], [10.083, 3.88, 5.89], [8.038, 2.18, 12.094], [9.359, 0.531, 8.617], [7.016, 2.098, 5.767], [4.957, 0.007, 5.868], [5.346, 5.989, 5.319], [6.513, 0.741, 8.237], [1.21, 9.049, 7.9], [5.143, 7.518, 5.928], [9.977, 2.309, 6.236], [6.804, 7.698, 10.228], [6.227, 7.464, 14.571], [0.441, 9.4, 17.421], [9.336, 6.486, 5.951], [7.905, 10.429, 8.256], [1.703, 7.923, 12.176], [2.366, 6.455, 7.146], [0.948, 1.643, 5.901], [5.378, 0.75, 12.559], [6.258, 1.02, 9.811], [7.331, 5.355, 7.016], [8.484, 4.862, 16.652], [8.602, 1.874, 5.427], [3.724, 3.379, 9.348], [1.222, 7.476, 7.691], [6.362, 3.542, 5.367], [3.753, 7.246, 6.791], [2.174, 0.802, 6.581], [3.226, 7.704, 12.79], [5.979, 4.816, 6.297], [10.334, 9.829, 8.176], [5.356, 10.391, 7.466], [4.13, 4.898, 8.894], [1.809, 9.721, 6.553], [8.512, 7.276, 13.277], [1.673, 2.518, 11.984], [3.577, 0.885, 5.761], [9.594, 0.856, 10.238], [5.997, 9.273, 18.753], [7.082, 6.544, 13.58], [8.545, 7.534, 8.146], [7.663, 5.514, 22.033], [8.1, 4.492, 19.336], [2.411, 6.633, 22.33], [2.305, 6.763, 20.031], [2.376, 1.548, 20.266], [9.413, 1.381, 22.331], [7.851, 9.782, 16.681], [7.661, 8.04, 21.841], [5.166, 10.478, 15.634], [4.161, 4.049, 23.43], [4.153, 2.793, 21.847], [5.911, 8.006, 23.793], [2.411, 1.384, 22.331], [4.15, 6.582, 18.058], [5.913, 6.632, 22.325], [4.16, 9.298, 23.428], [2.414, 5.199, 23.86], [9.769, 0.641, 15.705], [10.256, 10.121, 13.238], [0.658, 8.039, 21.844], [7.648, 8.219, 19.664], [3.988, 0.465, 14.093], [4.196, 2.311, 19.623], [5.914, 5.197, 23.853], [0.659, 2.79, 21.849], [6.002, 6.938, 20.216], [6.151, 0.186, 17.328], [5.912, 1.382, 22.33], [9.412, 2.754, 23.801], [2.409, 8.006, 23.799], [5.911, 10.446, 23.856], [2.412, 10.448, 23.857], [4.161, 0.267, 22.038], [7.661, 2.79, 21.846], [7.773, 7.023, 18.11], [9.312, 5.652, 18.293], [7.501, 2.647, 19.716], [0.824, 2.694, 19.642], [2.319, 0.096, 17.472], [9.397, 6.918, 20.107], [10.495, 7.884, 15.292], [0.661, 9.295, 23.428], [7.662, 9.294, 23.427], [9.412, 10.444, 23.858], [2.53, 8.367, 16.478], [9.116, 9.582, 19.313], [5.869, 5.267, 16.283], [0.622, 1.138, 14.362], [0.449, 4.467, 18.741], [7.662, 0.265, 22.039], [2.354, 5.518, 18.247], [2.767, 4.049, 14.481], [9.411, 8.003, 23.796], [9.342, 0.356, 17.679], [1.177, 3.024, 14.84], [7.663, 4.048, 23.426], [5.932, 1.385, 20.277], [9.411, 5.197, 23.855], [2.188, 1.128, 12.76], [0.662, 4.046, 23.433], [2.861, 3.783, 19.08], [5.91, 2.757, 23.798], [0.048, 2.359, 12.308], [0.662, 0.263, 22.038], [0.664, 5.512, 22.04], [2.41, 2.757, 23.803], [9.414, 6.631, 22.326], [4.153, 8.042, 21.844], [9.466, 1.905, 20.058], [4.161, 5.516, 22.039], [7.632, 1.475, 18.05], [0.652, 6.872, 17.713], [8.873, 9.151, 14.646], [3.832, 1.005, 10.405], [4.14, 8.16, 19.622], [0.843, 9.804, 11.128], [5.69, 3.54, 19.064], [6.407, 2.898, 13.3], [7.389, 5.011, 14.161], [4.303, 6.986, 15.684], [3.59, 9.001, 13.707], [2.24, 0.466, 15.424], [3.3, 6.354, 13.771], [0.799, 1.369, 18.059], [2.488, 9.467, 19.115], [4.122, 1.018, 18.017], [0.615, 8.381, 19.651], [6.961, 2.9, 15.482], [10.355, 6.722, 12.037], [2.764, 5.21, 16.248], [4.135, 2.626, 14.384], [6.095, 5.537, 18.453]]}, "structure_after_r2SCAN": {"cell_angstrom": [10.5, 10.5, 29.0], "elements": "O O O O Si O O Si Si Si O O Si O O O O Si Si O O O O O Si Si O Si O O O O O Si Si Si O Si Si Si Si O O O O O O Si O O O O O O O O O O Si Si Si O O Si O O Si O O O Si O O O Hf O O Hf O O O Hf O O Hf O Hf Hf O O O O Hf Hf Hf O O O Hf Hf O O O O O O O Hf Hf Hf Hf O O Hf Hf O O O O Hf O O Hf Hf O Hf O Hf O O O Hf O O O O O O Hf O O O O O Ho O Ho Ho O Ho O Ho O O O O O O Ho O Ho O O Ho", "tags": "01001011111001110110111010011010100000000111001001101010000100000110111021211212122221222112111221122222221111111222111112112112121212122222121111111111111111111111", "positions_angstrom": [[6.782, 2.084, 7.38], [9.585, 8.27, 10.581], [2.41, 1.189, 8.177], [6.141, 0.869, 5.14], [7.308, 4.375, 15.478], [6.708, 7.78, 6.409], [4.354, 7.755, 11.417], [9.303, 2.248, 11.135], [9.953, 4.902, 9.629], [5.613, 6.913, 10.865], [2.379, 3.853, 12.342], [4.824, 8.987, 5.261], [7.979, 6.825, 6.827], [5.398, 3.026, 11.331], [4.964, 5.846, 9.843], [0.602, 5.287, 10.669], [10.348, 5.186, 8.062], [2.935, 2.01, 9.437], [8.398, 7.475, 9.753], [9.706, 1.882, 7.783], [1.568, 2.241, 10.284], [6.308, 6.126, 12.087], [8.726, 5.914, 10.15], [5.014, 4.557, 7.577], [5.244, 1.489, 10.969], [10.426, 5.354, 6.447], [1.465, 5.712, 5.995], [1.062, 7.998, 16.272], [1.932, 9.291, 9.33], [2.702, 5.34, 8.272], [9.361, 3.431, 10.032], [10.083, 3.88, 5.89], [8.049, 2.114, 12.063], [9.359, 0.531, 8.617], [7.016, 2.098, 5.767], [4.957, 0.007, 5.868], [5.346, 5.989, 5.319], [6.513, 0.741, 8.237], [1.21, 9.049, 7.9], [5.143, 7.518, 5.928], [9.977, 2.309, 6.236], [6.835, 7.77, 10.175], [6.292, 7.403, 14.454], [0.532, 9.299, 17.15], [9.336, 6.486, 5.951], [7.905, 10.429, 8.256], [1.724, 7.942, 12.044], [2.366, 6.455, 7.146], [0.948, 1.643, 5.901], [5.394, 0.745, 12.451], [6.26, 1.019, 9.792], [7.331, 5.355, 7.016], [8.643, 4.802, 16.299], [8.602, 1.874, 5.427], [3.721, 3.39, 9.344], [1.222, 7.476, 7.691], [6.362, 3.542, 5.367], [3.753, 7.246, 6.791], [2.174, 0.802, 6.581], [3.247, 7.708, 12.625], [5.979, 4.816, 6.297], [10.334, 9.829, 8.176], [5.356, 10.391, 7.466], [4.13, 4.898, 8.894], [1.809, 9.721, 6.553], [8.561, 7.251, 13.161], [1.672, 2.52, 11.868], [3.577, 0.885, 5.761], [9.607, 0.849, 10.225], [6.1, 9.152, 18.483], [7.135, 6.51, 13.432], [8.545, 7.534, 8.146], [7.788, 5.368, 21.67], [8.21, 4.395, 18.958], [2.536, 6.487, 21.967], [2.435, 6.643, 19.722], [2.503, 1.425, 19.918], [9.538, 1.235, 21.968], [7.982, 9.662, 16.481], [7.785, 7.894, 21.478], [5.24, 10.386, 15.411], [4.286, 3.903, 23.067], [4.278, 2.647, 21.484], [6.036, 7.86, 23.43], [2.535, 1.238, 21.968], [4.276, 6.502, 17.766], [6.038, 6.486, 21.962], [4.285, 9.152, 23.065], [2.538, 5.053, 23.497], [9.824, 0.596, 15.538], [10.3, 10.11, 13.1], [0.783, 7.893, 21.481], [7.764, 8.107, 19.322], [4.012, 0.423, 13.938], [4.317, 2.213, 19.294], [6.039, 5.052, 23.491], [0.784, 2.644, 21.486], [6.126, 6.818, 19.878], [6.284, 0.067, 17.062], [6.037, 1.236, 21.967], [9.537, 2.608, 23.439], [2.534, 7.86, 23.436], [6.036, 10.3, 23.494], [2.537, 10.302, 23.495], [4.286, 0.121, 21.675], [7.786, 2.644, 21.483], [7.891, 6.925, 17.768], [9.44, 5.56, 17.954], [7.604, 2.567, 19.372], [0.969, 2.6, 19.295], [2.449, -0.026, 17.219], [9.52, 6.782, 19.764], [10.664, 7.796, 14.98], [0.786, 9.149, 23.066], [7.787, 9.148, 23.064], [9.537, 10.298, 23.495], [2.655, 8.333, 16.237], [9.263, 9.454, 19.077], [5.967, 5.161, 16.02], [0.647, 1.148, 14.21], [0.57, 4.379, 18.419], [7.787, 0.119, 21.677], [2.462, 5.426, 17.975], [2.851, 4.011, 14.289], [9.535, 7.857, 23.433], [9.471, 0.304, 17.514], [1.256, 3.019, 14.699], [7.788, 3.902, 23.064], [6.053, 1.266, 19.919], [9.535, 5.051, 23.493], [2.185, 1.11, 12.603], [0.787, 3.9, 23.07], [2.951, 3.664, 18.761], [6.035, 2.611, 23.435], [0.055, 2.386, 12.251], [0.787, 0.117, 21.676], [0.788, 5.366, 21.677], [2.535, 2.611, 23.44], [9.538, 6.485, 21.964], [4.278, 7.896, 21.481], [9.585, 1.766, 19.644], [4.285, 5.37, 21.676], [7.728, 1.39, 17.737], [0.785, 6.791, 17.415], [8.996, 9.089, 14.498], [3.806, 1.02, 10.362], [4.265, 8.056, 19.299], [0.843, 9.803, 11.043], [5.795, 3.479, 18.797], [6.406, 2.848, 13.178], [7.44, 4.94, 13.909], [4.381, 6.937, 15.451], [3.626, 8.968, 13.574], [2.28, 0.429, 15.217], [3.349, 6.341, 13.564], [0.934, 1.27, 17.756], [2.588, 9.334, 18.861], [4.242, 0.899, 17.734], [0.729, 8.249, 19.325], [7.072, 2.815, 15.291], [10.412, 6.742, 11.99], [2.87, 5.195, 15.998], [4.202, 2.58, 14.236], [6.213, 5.451, 18.14]]}, "notes_on_the_results": {"known_limit": "Where our DFT code holds a lanthanide's 4f shell in the core, it uses pslibrary's PAW files with an added f projector. That projector was set by agreement with VASP, so a repeat in VASP isn't wholly independent. "}, "run_times": ["melt and quench of 2 cells with the learned potential PET-MAD, 64 runs (164 atoms): 2,412 to 5,199 s each on 4 vCPUs (AMD EPYC, Intel Xeon).", "r²SCAN relaxation in our DFT code, 128 runs (164 atoms): 117 to 1,041 s each on 16 vCPUs (AMD EPYC, Intel Xeon).", "HSE06 single point in our DFT code, 4 runs (164 atoms): 493 to 879 s each on 16 vCPUs (AMD EPYC, Intel Xeon)."]}